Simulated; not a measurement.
{"formula": "WSb2O6", "space_group": "P-1", "property": "refractive index and optical absorption", "method": {"name": "r²SCAN by independent particles, moved to HSE06's gap, without excitons, local fields, phonons or spin–orbit coupling", "program": "dft", "known_error": "In our tests on 54 crystals with direct gaps over 1.2 eV, it missed the refractive index measured below the gap by 3% on average, while Abbe numbers were about a quarter too high, and absorption near the edge was often only half the measured."}, "notes": ["If p, d or f levels of W and Sb form a band edge, spin–orbit coupling mixes them, which can brighten a weak or forbidden transition, though not one that parity forbids, and can shrink the spread between polarisations.", "The onsets share the error of HSE06's gap. In our tests on 25 oxides of early transition metals to which it gave 2 to 4 eV, HSE06 missed the measured gap, mostly an edge of absorption, by 0.4 eV on average, and was usually too wide.", "The remaining notes are on the crystal's structure and ground state.", "The gap in r²SCAN is typically 20 to 30% too narrow, by our tests."], "structure": {"cell": {"a": 7.471, "b": 7.501, "c": 10.252, "alpha": 70.81, "beta": 71.17, "gamma": 83.31}, "sites": [["W", "2i", 0.2277, 0.2714, 0.0107], ["W", "2i", 0.2681, 0.7734, -0.0002], ["Sb", "2i", 0.0683, 0.1255, 0.671], ["Sb", "2i", 0.1279, 0.5683, 0.6682], ["Sb", "2i", 0.3787, 0.9235, 0.3335], ["Sb", "2i", 0.425, 0.374, 0.3319], ["O", "2i", 0.0246, 0.7439, 0.9432], ["O", "2i", 0.0895, 0.7337, 0.1866], ["O", "2i", 0.1241, 0.8023, 0.434], ["O", "2i", 0.1942, 0.3774, 0.5635], ["O", "2i", 0.2424, 0.0895, 0.1852], ["O", "2i", 0.2504, 0.4747, 0.0599], ["O", "2i", 0.2453, 0.0253, 0.9435], ["O", "2i", 0.2659, 0.4031, 0.813], ["O", "2i", 0.3079, 0.1173, 0.4354], ["O", "2i", 0.3833, 0.69, 0.5626], ["O", "2i", 0.4011, 0.7576, 0.8147], ["O", "2i", 0.4749, 0.7541, 0.0577]], "relaxed_in": "r²SCAN", "starting_structure": "a calculated one from the Materials Cloud three-dimensional crystals database, as copied in the data set Massive Atomic Diversity"}, "values": {"refractive_index_at_long_wavelengths": 2.3, "electronic_permittivity": 5.3, "refractive_index_at_589_nm": 2.42, "refractive_index_at_589_nm_by_polarisation": {"at 43° from b": 2.31, "at 39° from a": 2.39, "at 45° from c": 2.55}, "birefringence_at_long_wavelengths": 0.18, "birefringence_at_589_nm": 0.231, "abbe_number": null, "onset_of_direct_absorption_at_1_per_μm_eV": 3.26, "onset_above_band_gap_eV": 0.8, "onset_of_direct_absorption_at_10_per_μm_eV": 3.56, "direct_absorption_at_589_nm_per_μm": 0, "efficiency_of_an_ideal_solar_cell_0.5_μm_thick_by_direct_absorption_percent": 3.3}, "measured": ["Measured on (SbO)2WO4 (tungstibite, P21212): refractive index 2.58 (single crystal, at 589 nm, greatest principal value).", "Measured on (SbO)2WO4 (tungstibite, P21212): refractive index 2.4 (single crystal, at 589 nm, middle principal value).", "Measured on (SbO)2WO4 (tungstibite, P21212): refractive index 2.285 (single crystal, at 589 nm, least principal value)."], "ground_state": {"method": "r²SCAN", "program": "dft", "energy_above_hull_meV_per_atom": 0, "magnetic_order": "none"}, "notes_on_the_results": {"notes": ["Every transition is moved up by 0.64 eV, which makes the least direct gap 2.47 eV, as in HSE06. That is also its band gap, to within 0.02 eV.", "The transition across r²SCAN's least direct gap, at Γ, is weak: its Kane energy 2|p|²/m is 0.02 eV, as a mean over polarisations. The first transition at that point whose mean Kane energy is 1 eV or more lies 0.88 eV higher.", "Direct absorption that is under 1 per μm, but can still matter in a thick piece, begins at the least direct gap of 2.47 eV.", "Some polarisation reaches 1 per μm at 3.18 eV, and at 3.36 eV all of them do, a spread of 0.19 eV. The first polarisation lies at 45° from c and the last at 29° from b, 85° apart.", "Up to 9 eV, the mean ε₂, smoothed, has peaks of 8.3 at 5.7 eV and 5.9 at 7.2 eV.", "The mean index rises by 0.1019 from 656 to 486 nm, for an Abbe number of 13.9, which doesn't count, since the crystal absorbs at or near those wavelengths.", "Sunlight (AM1.5G) offers 6.7 mA/cm² above the band gap of 2.46 eV, of which a film 500 nm thick on a mirror, with no reflection at its front, absorbs 1.7. With only the radiative loss of a perfect absorber with that gap, a film's efficiency would be 3.3%."]}, "run_times": {"this_property": ["HSE06 single point with band energies (36 atoms, 18 k-points, bands at 6 k-points): 43 s on 32 vCPUs (AMD EPYC).", "r²SCAN single point with independent-particle optics, 2 runs (36 atoms, 45 k-points): 37 s (1 k-point for the optics, 72 empty bands) and 16 min (129 empty bands) on 16 vCPUs (AMD EPYC).", "Together these used 4.9 vCPU-hours."]}}